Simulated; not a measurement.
{"formula": "Sr8AuP5", "space_group": "I-4", "property": "Bader charges", "method": {"name": "r²SCAN+rVV10, with Bader's analysis of the density", "program": "our DFT code", "known_error": "In our tests on over 100 crystals, our DFT code's and VASP's mean charges of an element differed by 0.01 e in the median, and by about 0.3 e at most, in perchlorates, where our DFT code's match a calculation with all the electrons."}, "notes": ["A Bader charge is not an oxidation state: in a salt it's usually smaller, and in an alloy it also counts how the atoms share the space.", "Our own script averages the atoms' charges, and gives any maximum of the density on a bond between two like atoms of a non-metal or metalloid to those atoms.", "The values leave out spin–orbit coupling.", "The remaining notes are on the crystal's structure and ground state.", "The gap in r²SCAN+rVV10 is typically 20 to 30% too narrow, by our tests.", "With spin–orbit coupling a gap in r²SCAN+rVV10 is usually too narrow, so it needn't be nearer the real one than the gap without."], "structure": {"cell": {"a": 9.293, "c": 9.204}, "sites": [["Sr", "8g", 0.069, 0.1896, 0.3162], ["Sr", "8g", 0.0746, 0.3327, 0.9431], ["Au", "2a", 0, 0, 0], ["P", "2c", 0, 0.5, 0.25], ["P", "8g", 0.1333, 0.2525, 0.6293]], "relaxed_in": "r²SCAN+rVV10", "starting_structure": "a calculated one from the Alexandria database"}, "values": {"mean_charges_e": {"Sr": 1.39, "Au": -1.07, "P": -2.01}, "mean_basin_volumes_Å3": {"Sr": 20.0, "Au": 39.3, "P": 39.6}}, "ground_state": {"method": "r²SCAN+rVV10", "program": "our DFT code", "energy_above_hull_meV_per_atom": 0, "magnetic_order": "none"}, "run_times": {"this_property": ["Our DFT code, r²SCAN+rVV10 single point with Bader charges (14 atoms, 96 k-points): 35 s on 4 vCPUs (AMD EPYC)."]}}